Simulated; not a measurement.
{"formula": "Sr2SnGeN", "space_group": "P2_1/m", "property": "orbital make-up of the electronic states", "method": {"name": "r²SCAN+rVV10, with Löwdin's projections of the states", "program": "our DFT code", "known_error": "In our tests on 61 crystals, our DFT code and VASP agreed within 0.05 eV on a centre and 1 point on a share nine times in ten, but another choice of orbitals often changes a share by 10 to 60% of itself, and typically moves a centre by 0.1 eV, or by 0.3 for an early metal's d and 0.7 for a metal's p."}, "notes": ["Our DFT code projects the states on free atoms' orbitals, made orthogonal by Löwdin's method, and our own script averages over energy, so counts and shares are approximate.", "A shell's centre is the mean energy of the middle 80% of its filled states, over all its element's atoms, and its marks are the means around their 10% and 90% points. Its count includes its share of the bonds, so a formally empty shell has one too.", "What a shell has below the lowest energy that is counted, as in the 2s bands of N, O and F, is left out, so its count can be short.", "Energies are from the Fermi level, and states are counted down to −12 eV, or −17 for Sn 5s and Ge 4s. A shell may have gaps between its marks, so its centre is a mean and needn't be a level. Weight in a distant band can pull a mark far out, and the centre too.", "Densities of states are of both spins, and are converged to about 5%, except beside narrow peaks and in dips. Those at the Fermi level are averaged over about 0.1 eV, so beside a steep edge they take in its tail.", "The rest of the states lies in shells that aren't named, such as most elements' outer s, or in no orbital, as between the atoms. Most metals' empty p shells aren't projected on, so their neighbours' counts and shares take in part of that weight.", "The empty d shell of Sr is projected on for the shares, and not for the counts.", "The d shell of Sr is wide enough to take in part of the neighbours' states, so its weight at the Fermi level can be too high.", "These states are calculated without spin–orbit coupling, which would split Sn 5p."], "structure": {"cell": {"a": 6.903, "b": 4.157, "c": 9.313, "beta": 110.3}, "sites": [["Sr", "2e", 0.2033, 0.25, 0.4653], ["Sr", "2e", 0.2184, 0.25, 0.861], ["Sn", "2e", 0.7082, 0.25, 0.8243], ["Ge", "2e", 0.5356, 0.25, 0.2883], ["N", "2e", 0.8213, 0.25, 0.3351]], "relaxed_in": "r²SCAN+rVV10", "starting_structure": "a calculated one from the Alexandria database"}, "values": {"filled_shells": {"Sn 5s": {"electrons_per_atom": 1.6, "centre_eV": -7.32, "lower_mark_eV": -10.0, "upper_mark_eV": -3.4}, "Sn 5p": {"electrons_per_atom": 3.3, "centre_eV": -2.31, "lower_mark_eV": -5.7, "upper_mark_eV": -1.0}, "Ge 4s": {"electrons_per_atom": 1.3, "centre_eV": -9.06, "lower_mark_eV": -14.3, "upper_mark_eV": -4.7}, "Ge 4p": {"electrons_per_atom": 2.7, "centre_eV": -3.54, "lower_mark_eV": -7.9, "upper_mark_eV": -0.9}, "N 2p": {"electrons_per_atom": 4.5, "centre_eV": -3.21, "lower_mark_eV": -5.1, "upper_mark_eV": -1.6}}, "states_at_the_fermi_level_per_eV_per_atom": 0.24, "mean_states_per_eV_per_atom_in_ranges_from_the_fermi_level": {"−1.5 to 0 eV": 0.24, "−0.3 to 0 eV": 0.18, "0 to 0.3 eV": 0.37, "0 to 1.5 eV": 0.34}, "shares_at_the_fermi_level_percent": {"Sr 4d": 38, "Sn 5p": 23, "Ge 4p": 21, "N 2p": 10, "Ge 4s": 2, "Sn 5s": 1, "the rest": 5}, "states_at_the_fermi_level_per_eV_per_atom_of_its_element": {"Sr 4d": 0.22, "Sn 5s": 0.011, "Sn 5p": 0.27, "Ge 4s": 0.029, "Ge 4p": 0.25, "N 2p": 0.12}}, "ground_state": {"method": "r²SCAN+rVV10", "program": "our DFT code", "energy_above_hull_meV_per_atom": 55, "magnetic_order": "none"}, "notes_on_the_results": {"notes": ["Within 1.5 eV of the Fermi level the density of states, per eV and atom and averaged over about 0.1 eV, is highest (0.56) at the lower end of that range. Within 1.5 eV of the Fermi level it is lowest (0.17) at −1.10 eV."]}, "run_times": {"this_property": ["Our DFT code, r²SCAN+rVV10 single point with density of states, 2 runs (10 atoms, 216 k-points, 1,280-point k-mesh for the density of states): 42 to 43 s each on 16 vCPUs (AMD EPYC).", "Of these, the runs added for the analysis of the shells (methods run: r²SCAN+rVV10) used 11 vCPU-minutes.", "Of these, the runs added for the analysis of the Fermi level (methods run: r²SCAN+rVV10) used 11 vCPU-minutes.", "A calculation may also rest on runs that weren't added for it."]}}